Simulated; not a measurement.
{"formula": "YCrO4", "space_group": "I4_1/a", "property": "band gap", "method": {"name": "HSE06, without phonons or spin–orbit coupling", "program": "dft", "known_error": "In our tests on 44 magnetic insulators of 3d metals, HSE06 missed the measured gap, mostly an edge of absorption, by 0.7 eV on average, and was usually too wide."}, "notes": ["HSE06's band edges were sought on its k-mesh, at points where the ground state's bands lie at or near their edges, and where its own levels pointed to a narrower gap. So a place that symmetry doesn't fix is usually taken from those bands, and is only rough.", "HSE06 can hold up moments and open a false gap in a compound that is really a metal, as many with one d electron or a mixed valence are.", "Coordinates of k are in the reciprocal axes of the conventional cell.", "The remaining notes are on the crystal's structure and ground state.", "A real form can lie above another if it is made at high pressure or temperature. DFT can also misrank two forms, as r²SCAN puts rutile above anatase, and hcp Co above bcc.", "r²SCAN+U can choose the wrong magnetic order, or give one to a crystal that really has none."], "caution": "The crystal's structure or ground state is in some doubt; see the notes after the results.", "values": {"band_gap_eV": 2.19, "gap_type": "indirect", "valence_top_at": "near k = (0.08, 0.47, 0.03)", "conduction_bottom_at": "zone-boundary point k = (0, 0, 1)", "least_direct_gap_eV": 2.61, "least_direct_gap_at": "Γ", "sizes_of_the_largest_moments_within_atomic_spheres_μB": {"Cr": 0.8}}, "structure": {"origin_choice": 2, "cell": {"a": 5.002, "c": 11.254}, "sites": [["Y", "4a", 0, 0.25, 0.125], ["Cr", "4b", 0, 0.25, 0.625], ["O", "16f", 0.1428, 0.0069, 0.2976]], "relaxed_in": "r²SCAN+U (U = 1 eV on Cr)", "starting_structure": "a calculated one from the Materials Project"}, "ground_state": {"method": "r²SCAN+U", "program": "dft", "energy_above_hull_meV_per_atom": 10, "band_gap_eV": 0.51, "magnetic_order": "antiferromagnetic", "kind_of_order_is_decided_in_this_method": false}, "notes_on_the_results": {"notes": ["The remaining notes are on the crystal's structure and ground state.", "The crystal lies 10 meV per atom above another structure of this formula, a measured one (COD 1008143) in space group I4_1/amd.", "The magnetic order is undecided, since the lowest states are too close to rank with confidence.", "The gap depends on the order: in r²SCAN+U and on the same k-points, another state, with a net moment of 1.0 μB per formula unit, has a gap that is 0.28 eV narrower."]}, "run_times": {"this_property": ["HSE06 single point with band energies, 2 runs (12 atoms, 4×4×4 k-mesh, bands at 1 k-point, spin-polarised): 39 to 42 s each on 16 vCPUs (AMD EPYC)."]}}